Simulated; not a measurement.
{"formula": "Ba2FeNbO6", "space_group": "Fm-3m", "property": "quasiparticle band gap", "method": {"name": "G₀W₀ from r²SCAN, without phonons or spin–orbit coupling, but for the values that name the coupling", "program": "VASP 6.6.1", "known_error": "In our tests on 16 magnetic insulators of 3d metals, G₀W₀ from r²SCAN missed the measured gap, mostly an optical one, by 0.35 eV on average and by 1.1 at worst, and was usually too narrow."}, "notes": ["The d orbitals of Fe are filled as in the ground state, but neither r²SCAN nor G₀W₀ has a U.", "Whether the gap is direct is judged in the zone of the magnetic cell, which is twice as large as the crystal's primitive cell and folds its bands.", "Excitations within a partly filled d shell can absorb light far below this gap.", "VASP gives the quasiparticle levels, in the ground state's magnetic order, and our own scripts extrapolate them in k-points and basis and interpolate them between k-points.", "The remaining notes are on the crystal's structure and ground state.", "r²SCAN+U can choose the wrong magnetic order, or give one to a crystal that really has none."], "caution": "Some of these results are doubtful; see the notes after them.", "values": {"band_gap_eV": 3.23, "gap_type": "indirect, but nearly direct", "least_direct_gap_eV": 3.24, "numerical_error_eV": 0.17, "band_gap_with_spin_orbit_eV": 3.19, "band_gap_in_r²SCAN_eV": 1.8, "quasiparticle_weight_at_valence_top": 0.75, "quasiparticle_weight_at_conduction_bottom": 0.67}, "structure": {"cell": {"a": 8.12}, "sites": [["Ba", "8c", 0.25, 0.25, 0.25], ["Fe", "4a", 0, 0, 0], ["Nb", "4b", 0.5, 0.5, 0.5], ["O", "24e", 0.2535, 0, 0]], "relaxed_in": "r²SCAN+U (U = 2.5 eV on Fe)", "starting_structure": "a calculated one from the Alexandria database"}, "ground_state": {"method": "r²SCAN+U", "program": "our DFT code", "energy_above_hull_meV_per_atom": 0, "band_gap_eV": 2.46, "magnetic_order": "antiferromagnetic"}, "notes_on_the_results": {"notes": ["Other k-points, in another valley or along a flat band, lie so near an edge in energy that whether the gap is direct is too close to tell.", "By their charge within the atoms' spheres, the states at the top are 62% O p and 20% Fe d, and those at the bottom 71% Fe d. In these runs r²SCAN's own gap is 1.80 eV. The electrons' permittivity ε∞, in the RPA on r²SCAN's orbitals, is 5.9 on the finest mesh. The quasiparticles' weights Z are 0.75 at the top and 0.67 at the bottom.", "Convergence: meshes of 4 and 8 k-points, with the screening and the empty bands cut off at 100 eV, put the two edge states 3.27 eV apart. Extrapolating the mesh changes that by +0.01 eV, and extrapolating the basis by −0.05 eV. These steps are numerical, and only their sum is G₀W₀'s gap. The basis's effect was found on a coarse mesh, in the chemical cell with parallel spins, with cutoffs of up to 400 eV, and carried to these states by a fit on their orbitals. The gap's numerical error is about ±0.17 eV, mostly from the basis.", "With spin–orbit coupling and the spins along c, the gap is 3.19 eV. The shifts are those of like states in self-consistent r²SCAN+U, at the edges' k-points and others near them in energy. That run has a U of 4 eV, starts from the collinear filling of the d orbitals, and tries no other."]}, "run_times": {"this_property": ["VASP, G₀W₀@r²SCAN quasiparticle energies with ground states in r²SCAN+U and r²SCAN, 4 runs (spin-polarised): from 2.1 min (10 atoms, 4 k-points, 352 bands, 100 eV screening cutoff) to 15 min (20 atoms, 4 k-points, 688 bands, 100 eV screening cutoff) on 16 vCPUs, summing to 39 min.", "VASP, G₀W₀@r²SCAN quasiparticle energies with ground states in r²SCAN+U and r²SCAN (10 atoms, 4 k-points, 2,464 bands, 400 eV screening cutoff, spin-polarised): 38 min on 32 vCPUs (AMD EPYC).", "VASP, r²SCAN+U band energies with and without spin–orbit coupling, including ground states in r²SCAN+U and r²SCAN (20 atoms, 4 k-points, spin-polarised): 20 min on 16 vCPUs (AMD EPYC).", "Together these used 36 vCPU-hours."]}}